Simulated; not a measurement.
{"formula": "CdGa4As4Se", "space_group": "R3m", "property": "large polarons", "method": {"name": "r²SCAN, by Fröhlich's model and Feynman's solution of it, from the band masses, the Born charges and the vibrations at Γ", "program": "dft", "known_error": "In our tests on six simple semiconductors and halides, the electrons' coupling lay within 20% of the value that follows from measurements in five (listed by Devreese, arXiv:cond-mat/0004497) and was half of it in CuCl (whose measured phonon we took from memory), and holes, edges of d or f bands and compounds of Pb, Bi or Po weren't tested."}, "notes": ["Spin–orbit coupling is left out. Where an edge is made of the levels of As or Se, other than s levels, it can change that carrier's mass severalfold, and the other values change with the mass.", "Masses are in electron masses, at the polar phonons' energy from each band edge, and α is the Fröhlich coupling. The model leaves out short-range forces, which can trap a carrier whatever its α."], "caution": "Some of these results are doubtful; see the notes after them.", "values": {"electron_frohlich_coupling": 0.082, "electron_polaron_binding_meV": 2.5, "electron_polaron_mass_m_e": 0.053, "hole_frohlich_coupling": 0.229, "hole_polaron_binding_meV": 7.0, "hole_polaron_mass_m_e": 0.48, "mean_longitudinal_polar_phonon_meV": 30}, "structure": {"cell": {"a": 4.042, "c": 50.452}, "sites": [["Cd", "3a", 0, 0, 0], ["Ga", "3a", 0, 0, 0.1964], ["Ga", "3a", 0, 0, 0.4004], ["Ga", "3a", 0, 0, 0.5941], ["Ga", "3a", 0, 0, 0.7984], ["As", "3a", 0, 0, 0.0513], ["As", "3a", 0, 0, 0.2453], ["As", "3a", 0, 0, 0.4493], ["As", "3a", 0, 0, 0.8473], ["Se", "3a", 0, 0, 0.6422]], "relaxed_in": "r²SCAN", "starting_structure": "a calculated one from the Materials Project"}, "ground_state": {"method": "r²SCAN", "program": "dft", "energy_above_hull_meV_per_atom": 24, "magnetic_order": "none"}, "notes_on_the_results": {"notes": ["ε∞ is 10.90 and ε₀ is 13.4, and 1/ε∞ − 1/ε₀, as a mean over directions, is 0.0169. The longitudinal polar modes that screen most lie between 21 and 35 meV.", "Electrons, at Γ: the conductivity mass is 0.052, and α uses ⟨√m⟩² = 0.050. Summed over the polar modes, α is 0.08, and with a mean phonon of 30 meV the length √(ħ/2mω) is 50.0 Å. The polaron is bound by 2.5 meV, and its mass is 0.053.", "Holes, at Γ: the conductivity mass is 0.46, and α uses ⟨√m⟩² = 0.39, over 2 bands. Summed over the polar modes, α is 0.23, and with a mean phonon of 31 meV the length √(ħ/2mω) is 17.8 Å. The polaron is bound by 7.0 meV, and its mass is 0.48. With the band's anisotropy, the coupling adds to the polaron's mass, to first order, as α = 0.28 would in a round band. By direction and band, the masses run from about 0.042 to 4.4 or more, so one mass stands for them only roughly.", "Each band within 0.12 eV of an edge is calculated out to 0.4 Å⁻¹ from it, and interpolated smoothly between the calculated directions. The conductivity mass is from the carriers' mean squared speed in those bands, by Boltzmann's weights. Their kT is set to two fifths of the phonons' energy, so that a parabolic band's current would be carried at that energy.", "For the coupling and the range of masses, a band is taken as a parabola in each direction, which understates α and the polaron's mass where it flattens further out. Where it doesn't reach the phonons' energy, the parabola is fitted where it comes nearest to that, and is rough. In the coupling, a split-off band counts by its Boltzmann factor at 300 K, or is left out if it's over 0.04 eV away and flat in some direction. A polaron's mass is the conductivity mass times the factor that Feynman's whole solution gives for the ellipsoid that best fits its band.", "With so narrow a calculated gap, ε∞ and a light band's mass can be far off, and the polarons' values with them.", "The remaining notes are on the crystal's structure and ground state.", "At its size, the gap in r²SCAN is typically 20 to 40% too narrow, by our tests, and can be under half the real one."]}, "run_times": {"this_property": ["r²SCAN DFPT Γ-point phonons, permittivity and Born charges with their ground state (10 atoms, 196 k-points, further k-points of its own for the field's response): 2.5 min on 16 vCPUs (AMD EPYC).", "r²SCAN single point with band energies (10 atoms, 121 k-points, bands at 56 k-points): 24 s on 4 vCPUs (AMD EPYC).", "Together these used 42 vCPU-minutes."]}}